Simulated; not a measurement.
{"formula": "Li3RhH6", "space_group": "Pnma", "property": "surface energy and band edges", "of": {"face": "(1 0 0)", "termination": "Li, with LiH2 at 0.52 Å beneath it as cut"}, "method": {"name": "r²SCAN on a slab, with HSE06 for the band edges that are marked so", "program": "dft", "known_error": "In our tests on ten faces, ionisation energies were on average 0.4 eV off in HSE06 and 0.8 in r²SCAN, and up to 1.1 and 1.7 too low (MgO), and seven faces' affinities 0.3 and 0.4 eV off on average, and up to 0.9 and 1.2; the surface energy is untested."}, "notes": ["The slab is bare and stoichiometric. A learned potential (PET-OMat) chose its cut and starting positions, from which r²SCAN relaxed it, with its middle held. A reconstruction may have been missed.", "The remaining notes are on the crystal's structure and ground state.", "The gap in r²SCAN is typically 20 to 30% too narrow, by our tests."], "caution": "Some of these results are doubtful; see the notes after them.", "structure": {"cell": {"a": 8.43, "b": 4.729, "c": 8.467}, "sites": [["Li", "4c", 0.0427, 0.25, 0.1299], ["Li", "4c", 0.2236, 0.25, 0.7479], ["Li", "4c", 0.3995, 0.25, 0.0229], ["Rh", "4c", 0.2258, 0.25, 0.3967], ["H", "4c", 0.1171, 0.25, 0.5578], ["H", "4c", 0.3286, 0.25, 0.2345], ["H", "8d", 0.106, 0.0079, 0.3244], ["H", "8d", 0.1546, 0.5037, 0.9665]], "relaxed_in": "r²SCAN", "starting_structure": "a calculated one from the Materials Project", "slab": {"atoms": 120, "thickness_A": 25.3, "surface_cell": {"a": 4.73, "b": 8.47, "gamma": 90.0}}}, "values": {"surface_energy_J_per_m2": 0.34, "ionisation_energy_eV": 5.69, "electron_affinity_eV": 2.81, "ionisation_energy_hse06_eV": 6.08, "electron_affinity_hse06_eV": 2.58, "gap_at_face_eV": 2.88, "tensile_surface_stress_averaged_over_directions_N_per_m": 0.3, "outer_atoms_move_out_from_slab_middle_A": {"Li": -0.49}}, "ground_state": {"method": "r²SCAN", "program": "dft", "energy_above_hull_meV_per_atom": 0, "magnetic_order": "none"}, "notes_on_the_results": {"notes": ["Relaxed in a learned potential, the crystal itself gains a little by distorting, which may have lowered this surface energy by up to 0.03 J/m².", "The cut breaks 20.0 Li–H (1.96 to 2.19 Å) bonds per nm², besides 10.0 Li–H (2.45 Å) contacts, for the two new faces together."]}, "run_times": {"this_property": ["The learned potential PET-OMat, first guess at the structure, which DFT may not use (40 atoms): 13 s on 4 vCPUs (AMD EPYC).", "The learned potential PET-OMat, screening and relaxations of candidate slabs, 4 runs: from 3.0 min (at most 128 atoms, 1 face) to 13 min (at most 128 atoms, 9 faces) on 16 vCPUs, summing to 32 min.", "r²SCAN relaxation in a fixed cell, 8 runs (8 k-points, cell with vacuum): from 18 s (80 atoms, 5 steps) to 32 s (120 atoms, 5 steps) on 16 vCPUs, summing to 3.2 min.", "r²SCAN single point, 11 runs (cell with vacuum): from 8 s (80 atoms, 6 k-points) to 20 s (120 atoms, 10 k-points) on 16 vCPUs, summing to 2.6 min.", "r²SCAN single point, 4 runs: from 8 s (40 atoms, 45 k-points) to 31 s (80 atoms, 6 k-points, cell with vacuum) on 4 vCPUs (AMD EPYC), summing to 63 s.", "r²SCAN single point with band energies, 4 runs (120 atoms, cell with vacuum): from 30 s (15 k-points, bands at 22 k-points) to 51 s (10 k-points, bands at 18 k-points) on 16 vCPUs (AMD EPYC), summing to 2.7 min.", "r²SCAN single point with band energies (40 atoms, 45 k-points, bands at 1 k-point): 10 s on 4 vCPUs (AMD EPYC).", "HSE06 single point with band energies (40 atoms, 45 k-points, bands at 1 k-point): 27 s on 16 vCPUs (AMD EPYC).", "HSE06 single point, 4 runs (80 atoms, 6 k-points, cell with vacuum): 44 to 52 s each on 16 vCPUs (AMD EPYC), summing to 3.2 min.", "Together these used 12 vCPU-hours.", "These runs were for 4 cuts of its faces together."]}}